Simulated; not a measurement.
{"formula": "LaY2Cu", "space_group": "P4mm", "property": "orbital make-up of the electronic states", "method": {"name": "r²SCAN, with Löwdin's projections of the states", "program": "our DFT code", "known_error": "In our tests on 61 crystals, our DFT code and VASP agreed within 0.05 eV on a centre and 1 point on a share nine times in ten, but another choice of orbitals often changes a share by 10 to 60% of itself, and typically moves a centre by 0.1 eV, or by 0.3 for an early metal's d and 0.7 for a metal's p."}, "notes": ["Our DFT code projects the states on free atoms' orbitals, made orthogonal by Löwdin's method, and our own script averages over energy, so counts and shares are approximate.", "A shell's centre is the mean energy of the middle 80% of its filled states, over all its element's atoms, and its marks are the means around their 10% and 90% points. Its count includes its share of the bonds, so a formally empty shell has one too.", "Energies are from the Fermi level, and states are counted down to −12 eV, or −17 for La 5d and Y 4d. A shell may have gaps between its marks, so its centre is a mean and needn't be a level. Weight in a distant band can pull a mark far out, and the centre too.", "Densities of states are of both spins, and are converged to about 5%, except beside narrow peaks and in dips. Those at the Fermi level are averaged over about 0.1 eV, so beside a steep edge they take in its tail.", "The rest of the states lies in shells that aren't named, such as most elements' outer s, or in no orbital, as between the atoms. Most metals' empty p shells aren't projected on, so their neighbours' counts and shares take in part of that weight.", "The d shells of La and Y are wide enough to take in part of the neighbours' states, so their weight in the filled states and at the Fermi level can be too high.", "The f shell of La is empty in the free atom, so its count is mixed in from other states, and its weight in the filled states and at the Fermi level depends much on the projection.", "The remaining notes are on the crystal's structure and ground state.", "r²SCAN can give a metal moments that are too large, or that the real one lacks, and can choose the wrong order."], "structure": {"cell": {"a": 3.6, "c": 8.898}, "sites": [["La", "1a", 0, 0, 0], ["Y", "1a", 0, 0, 0.3878], ["Y", "1b", 0.5, 0.5, 0.6714], ["Cu", "1b", 0.5, 0.5, 0.2198]], "relaxed_in": "r²SCAN", "starting_structure": "a calculated one from the Alexandria database"}, "values": {"filled_shells": {"La 5d": {"electrons_per_atom": 2.4, "centre_eV": -1.3, "lower_mark_eV": -3.4, "upper_mark_eV": -0.2}, "La 4f": {"electrons_per_atom": 0.1, "centre_eV": -1.01, "lower_mark_eV": -3.2, "upper_mark_eV": -0.1}, "Y 4d": {"electrons_per_atom": 2.0, "centre_eV": -1.13, "lower_mark_eV": -3.1, "upper_mark_eV": -0.2}, "Cu 3d": {"electrons_per_atom": 9.7, "centre_eV": -3.07, "lower_mark_eV": -3.3, "upper_mark_eV": -2.7}}, "states_at_the_fermi_level_per_eV_per_atom": 0.87, "mean_states_per_eV_per_atom_in_ranges_from_the_fermi_level": {"−1.5 to 0 eV": 0.98, "−0.3 to 0 eV": 1.09, "0 to 0.3 eV": 1.04, "0 to 1.5 eV": 1.19}, "shares_at_the_fermi_level_percent": {"La 5d": 39, "Y 4d": 39, "Cu 3d": 3, "La 4f": 3, "the rest": 15}, "states_at_the_fermi_level_per_eV_per_atom_of_its_element": {"La 5d": 1.36, "La 4f": 0.12, "Y 4d": 0.68, "Cu 3d": 0.12}}, "ground_state": {"method": "r²SCAN", "program": "our DFT code", "energy_above_hull_meV_per_atom": 80, "magnetic_order": "ferromagnetic"}, "notes_on_the_results": {"notes": ["Within 1.5 eV of the Fermi level the density of states, per eV and atom and averaged over about 0.1 eV, is highest (1.76) at +0.75 eV. Within 1.5 eV of the Fermi level it is lowest (0.64) at the lower end of that range."]}, "run_times": {"this_property": ["Our DFT code, r²SCAN single point with density of states (4 atoms, 400 k-points, 2,592-point k-mesh for the density of states, spin-polarised): 54 s on 16 vCPUs (Intel Xeon)."]}}